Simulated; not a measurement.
{"formula": "Sr2CeNpS6", "space_group": "P2_1/c", "property": "orbital make-up of the electronic states", "method": {"name": "r²SCAN+rVV10, with Löwdin's projections of the states", "program": "our DFT code", "known_error": "In our tests on 61 crystals, our DFT code and VASP agreed within 0.05 eV on a centre and 1 point on a share nine times in ten, but another choice of orbitals often changes a share by 10 to 60% of itself, and typically moves a centre by 0.1 eV, or by 0.3 for an early metal's d and 0.7 for a metal's p."}, "notes": ["Our DFT code projects the states on free atoms' orbitals, made orthogonal by Löwdin's method, and our own script averages over energy, so counts and shares are approximate.", "A shell's centre is the mean energy of the middle 80% of its filled states, over all its element's atoms, and its marks are the means around their 10% and 90% points. Its count includes its share of the bonds, so a formally empty shell has one too.", "In reality the 5f states of Np are much changed by spin–orbit coupling and by correlation, which are left out, so their figures are only a rough guide.", "The shares of the highest filled and the lowest empty state are means over any states that are degenerate with them. Those within 0.3 eV can differ, since a flatter band nearby can outweigh that state.", "The rest of the states lies in shells that aren't named, such as most elements' outer s, or in no orbital, as between the atoms. Most metals' empty p shells aren't projected on, so their neighbours' counts and shares take in part of that weight.", "The empty d shell of Sr is projected on for the shares, and not for the counts.", "The d shells of Sr, Ce and Np are wide enough to take in part of the neighbours' states, so their weight in the filled states can be too high.", "These states are calculated without spin–orbit coupling, which would split Ce 4f.", "The remaining notes are on the crystal's structure and ground state.", "r²SCAN leaves the 4f electron of trivalent Ce at the Fermi level, which can make an insulator a metal. A partly filled 4f shell has several states in r²SCAN, and a calculation can end in one that is up to 0.1 eV per atom above the lowest.", "A partly filled 5f shell has several states in r²SCAN, and a calculation can end in one that is up to 0.1 eV per atom above the lowest, with another gap and another ranking of the magnetic orders.", "The ground state's moments on neptunium are the spins alone, without the orbital moments that spin–orbit coupling brings. The real moments on neptunium, and their order, may be quite different, or they may vanish.", "r²SCAN puts the filled 5f levels of neptunium too high and the empty ones too low, so the real gap may be much wider than r²SCAN's.", "With spin–orbit coupling a gap in r²SCAN+rVV10 is usually too narrow, so it needn't be nearer the real one than the gap without.", "r²SCAN+rVV10 can choose the wrong magnetic order, or give one to a crystal that really has none."], "caution": "The crystal's structure or ground state is in some doubt; see the notes after the results.", "structure": {"cell": {"a": 6.927, "b": 7.467, "c": 12.282, "beta": 124.32}, "sites": [["Sr", "4e", 0.2777, 0.0813, 0.75], ["Ce", "2a", 0, 0, 0], ["Np", "2d", 0.5, 0, 0.5], ["S", "4e", 0.1322, 0.041, 0.2517], ["S", "4e", 0.2511, 0.6918, 0.0622], ["S", "4e", 0.377, 0.195, 0.0624]], "relaxed_in": "r²SCAN+rVV10", "starting_structure": "a calculated one from the Alexandria database"}, "values": {"filled_shells": {"Ce 5d": {"electrons_per_atom": 2.2, "centre_eV": null, "lower_mark_eV": null, "upper_mark_eV": -1.5}, "Ce 4f": {"electrons_per_atom": 1.0, "centre_eV": -1.27, "lower_mark_eV": -2.3, "upper_mark_eV": -0.5}, "Np 6d": {"electrons_per_atom": 2.4, "centre_eV": null, "lower_mark_eV": null, "upper_mark_eV": -1.7}, "Np 5f": {"electrons_per_atom": 3.9, "centre_eV": -0.74, "lower_mark_eV": -2.0, "upper_mark_eV": -0.2}, "S 3p": {"electrons_per_atom": 4.8, "centre_eV": -1.93, "lower_mark_eV": -3.2, "upper_mark_eV": -0.9}}, "shares_within_0.3_eV_of_the_valence_band_top_percent": {"Np 5f": 70, "S 3p": 22, "Ce 4f": 4, "Sr 4d": 2, "Ce 5d": 1, "the rest": 1}, "shares_within_0.3_eV_of_the_conduction_band_bottom_percent": {"Ce 4f": 92, "Np 5f": 4, "S 3p": 2, "Np 6d": 1, "Sr 4d": 1, "the rest": 1}, "shares_of_the_highest_filled_state_percent": {"Np 5f": 58, "S 3p": 38, "Sr 4d": 2, "Ce 5d": 1, "the rest": 1}, "shares_of_the_lowest_empty_state_percent": {"Ce 4f": 99, "Np 6d": 1}, "other_spins_edge_below_the_valence_band_top_eV": 0.74, "other_spins_edge_above_the_conduction_band_bottom_eV": 0.05, "top_and_bottom_have_opposite_spins": false}, "ground_state": {"method": "r²SCAN+rVV10", "program": "our DFT code", "energy_above_hull_meV_per_atom": 45, "magnetic_order": "ferromagnetic", "kind_of_order_is_decided_in_this_method": false}, "notes_on_the_results": {"notes": ["Part of Ce 5d lies far down, among the s bands, which pull its lower mark down to −11.7 eV, and can pull its centre too, which comes out at −3.78 eV, so neither is given as a value.", "Part of Np 6d lies far down, among the s bands, which pull its lower mark down to −11.7 eV, and can pull its centre too, which comes out at −4.23 eV, so neither is given as a value.", "Energies are from the valence-band top, and states are counted down to −12 eV, or −17 for Ce 5d, Np 6d and S 3p. A shell may have gaps between its marks, so its centre is a mean and needn't be a level. Weight in a distant band can pull a mark far out, and the centre too.", "The remaining notes are on the crystal's structure and ground state.", "The magnetic order is undecided, since the lowest states are too close to rank with confidence.", "The gap depends on the order: in r²SCAN+rVV10 and on the same k-points, another state, with opposed spins and no net moment, has a gap that is 0.15 eV wider.", "Its Ce comes out tetravalent, with no moment, which is doubtful in a compound without N, O, F or Cl: in our tests Ce was trivalent in all 30 such compounds that had a gap and a measured structure, though most of their formulas ask for that. So the real crystal, if it exists, may have moments on Ce, and then a narrower gap or none, whatever the method's usual error."]}, "run_times": {"this_property": ["Our DFT code, r²SCAN+rVV10 single point with density of states, 2 runs (20 atoms, 60 k-points, 384-point k-mesh for the density of states, spin-polarised): 5.0 min each on 16 vCPUs (Intel Xeon).", "Of these, the runs added for the analysis of the shells (methods run: r²SCAN+rVV10) used 80 vCPU-minutes.", "Of these, the runs added for the analysis of the band edges (methods run: r²SCAN+rVV10) used 79 vCPU-minutes.", "A calculation may also rest on runs that weren't added for it."]}}